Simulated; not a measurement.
{"formula": "LaTiO2N", "space_group": "I2_12_12_1", "property": "electronic permittivity and Born charges", "method": {"name": "HSE06 perturbation theory, with the ions held, on the structure from r²SCAN", "program": "dft", "known_error": "In our tests of HSE06 on 19 crystals without moments, the electronic permittivity was typically 2% from the measured one, and at worst 35% too low."}, "notes": ["The indices and the reflectance, at normal incidence, hold well below the gap and above the vibrations, and the polarisability is by Clausius and Mossotti's relation. A single permittivity is a mean over directions, and the single index and the reflectance follow from the mean electronic permittivity. The principal indices are listed lowest first, and the birefringence is their spread.", "Tensors have x along a and y in the plane of a and b, and a Born tensor is that of the atom at its site's listed position, with a row for each direction of the field. An element's sites are numbered in the structure's order.", "The remaining notes are on the crystal's structure and ground state.", "The gap in r²SCAN is typically 20 to 30% too narrow, by our tests."], "caution": "Some of these results are doubtful; see the notes after them.", "structure": {"cell": {"a": 5.614, "b": 5.629, "c": 7.778}, "sites": [["La", "4b", 0.25, 0.0072, 0], ["Ti", "4a", 0.7302, 0, 0.25], ["O", "4b", 0.25, 0.5727, 0], ["O", "4c", 0, 0.25, 0.2062], ["N", "4c", 0, 0.25, 0.7849]], "relaxed_in": "r²SCAN", "starting_structure": "a calculated one from the Materials Project"}, "values": {"electronic_permittivity": 6.87, "refractive_index": 2.62, "principal_refractive_indices": [2.448, 2.559, 2.839], "birefringence": 0.391, "reflectance_below_the_gap": 0.2, "electronic_polarisability_Å3_per_formula_unit": 9.71, "electronic_permittivity_tensor": [[6.55, 0, 0], [0, 8.06, 0], [0, 0, 5.99]], "born_charges_e": [{"site": "La", "mean": 4.2, "tensor": [[4.09, 0, 0.24], [0, 4.25, 0], [0.3, 0, 4.24]]}, {"site": "Ti", "mean": 6.45, "tensor": [[5.96, 0, 0], [0, 7.97, -0.72], [0, -0.08, 5.41]]}, {"site": "O1", "mean": -3.18, "tensor": [[-2.22, 0, -0.97], [0, -2.79, 0], [-0.35, 0, -4.53]]}, {"site": "O2", "mean": -3.17, "tensor": [[-3.88, -0.96, 0], [-0.66, -3.26, 0], [0, 0, -2.38]]}, {"site": "N", "mean": -4.29, "tensor": [[-3.95, -1.35, 0], [-2.58, -6.17, 0], [0, 0, -2.74]]}]}, "ground_state": {"method": "r²SCAN", "program": "dft", "energy_above_hull_meV_per_atom": 0, "magnetic_order": "none"}, "notes_on_the_results": {"notes": ["The structure's stability wasn't tested in HSE06. In r²SCAN a vibration at Γ is imaginary, at 65i cm⁻¹."]}, "run_times": {"this_property": ["HSE06 single point (10 atoms, 48 k-points): 12 s on 16 vCPUs (AMD EPYC).", "HSE06 DFPT permittivity and Born charges with their ground state (10 atoms, 48 k-points, further k-points of its own for the field's response): 31 s on 16 vCPUs (AMD EPYC).", "Together these used 11 vCPU-minutes."]}}